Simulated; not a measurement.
{"formula": "Cd3PCl3", "space_group": "P-3m1", "property": "Bader charges", "method": {"name": "r²SCAN+rVV10, with Bader's analysis of the density", "program": "our DFT code", "known_error": "In our tests on over 100 crystals, our DFT code's and VASP's mean charges of an element differed by 0.01 e in the median, and by about 0.3 e at most, in perchlorates, where our DFT code's match a calculation with all the electrons."}, "notes": ["Sites are numbered by element in the order of the structure's list, and are given only where an element's atoms differ by 0.05 e or more.", "A Bader charge is not an oxidation state: in a salt it's usually smaller, and in an alloy it also counts how the atoms share the space.", "Our own script averages the atoms' charges, and gives any maximum of the density on a bond between two like atoms of a non-metal or metalloid to those atoms.", "The remaining notes are on the crystal's structure and ground state.", "The gap in r²SCAN+rVV10 is typically 20 to 30% too narrow, by our tests."], "structure": {"cell": {"a": 7.633, "c": 7.101}, "sites": [["Cd", "1a", 0, 0, 0], ["Cd", "2d", "1/3", "2/3", 0.0073], ["Cd", "3f", 0.5, 0, 0.5], ["P", "2d", "1/3", "2/3", 0.3519], ["Cl", "6i", 0.1695, 0.8305, 0.8026]], "relaxed_in": "r²SCAN+rVV10", "starting_structure": "a calculated one from the Materials Project"}, "values": {"mean_charges_e": {"Cd": 0.91, "P": -0.74, "Cl": -0.67}, "charges_of_unlike_sites_e": {"Cd1": 1.24, "Cd2": 0.96, "Cd3": 0.77}, "mean_basin_volumes_Å3": {"Cd": 20.3, "P": 26.7, "Cl": 29.2}}, "ground_state": {"method": "r²SCAN+rVV10", "program": "our DFT code", "energy_above_hull_meV_per_atom": 4, "magnetic_order": "none"}, "notes_on_the_results": {"notes": ["The basins leave out 2% of the cell, where the density is under 0.001 electrons per bohr³."]}, "run_times": {"this_property": ["Our DFT code, r²SCAN+rVV10 single point with Bader charges (14 atoms, 150 k-points): 32 s on 4 vCPUs (AMD EPYC)."]}}